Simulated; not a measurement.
{"formula": "Cu2ScGaO4", "space_group": "P-3m1", "property": "lattice thermal conductivity", "of": {"temperature_K": 600}, "method": {"name": "the phonons' Boltzmann equation with three-phonon, four-phonon and isotope scattering, and wave-like tunnelling between branches, on forces from r²SCAN", "program": "The DFT code, phono3py 4.13 and FourPhonon 1.3, with our own scripts for the force constants", "known_error": "In our test of r²SCAN near 300 K on 7 crystals with such strongly damped phonons, it was typically a factor of 1.4 from the measured value, and mostly too low."}, "notes": ["The crystal is taken as perfectly ordered, and any mixing of its elements on one kind of site, as in a solid solution, would usually lower the conductivity, and greatly if their masses differ widely.", "The conductivity is a mean over directions, for the perfect lattice as it is at 0 K, whether or not that survives to this temperature.", "The force constants were fitted to the forces in 108 randomly displaced supercells, with Born charges found by perturbation theory with r²SCAN.", "The strongest bonds set the cubic forces' share, which says little of a loosely held atom.", "The carriers' medians are weighted by the heat that each mode carries, and that of the free path needn't be the product of the other two. These medians follow whichever modes still carry the heat, so more scattering can raise them.", "Branches are counted from the lowest at each wavevector.", "The phonons' mesh has 1,445 wavevectors, and a listed mode's share of the heat is that of all its equivalent wavevectors together. The modes nearest Γ also stand for the longer waves that the mesh misses, so their shares, and those of the lowest frequencies, depend on the mesh. The four-phonon rates are sampled at random, so the lifetime and share of a mode that is scattered mostly that way can be far off.", "Tunnelling between branches is in the conductivity, and is left out of the shares of the heat and of the medians.", "An element's sites are numbered in the order in which the structure lists them.", "Wavevectors q are in the reciprocal axes of the conventional cell.", "The remaining notes are on the crystal's structure and ground state.", "r²SCAN binds monovalent Cu in oxides too weakly against divalent Cu and the metal, by about 0.1 eV for each Cu atom in our test against measurement. So it makes Cu₂O unstable against CuO and Cu, though the real one is stable.", "r²SCAN puts Cu's and Ag's filled d levels too high, so such a compound's gap is typically 0.8 to 1.5 eV too narrow, and can close."], "caution": "Some of these results are doubtful; see the notes after them.", "structure": {"cell": {"a": 3.092, "c": 11.411}, "sites": [["Cu", "2d", "1/3", "2/3", 0.2538], ["Sc", "1a", 0, 0, 0], ["Ga", "1b", 0, 0, 0.5], ["O", "2d", "1/3", "2/3", 0.0937], ["O", "2d", "1/3", "2/3", 0.4154]], "relaxed_in": "r²SCAN", "starting_structure": "a calculated one from the Open Quantum Materials Database"}, "values": {"conductivity_W_per_m_K": 7.5, "conductivity_by_axis_W_per_m_K": {"a": 6.4, "b": 6.4, "c": 9.9}, "isotopically_pure_conductivity_W_per_m_K": 7.6, "conductivity_in_100_nm_grains_W_per_m_K": 5.5, "conductivity_by_axis_within_one_100_nm_grain_W_per_m_K": {"a": 4.9, "b": 4.9, "c": 6.9}, "frequency_below_which_heat_is_carried_in_100_nm_grains_cm-1": {"50%": 120, "90%": 347}, "percent_of_heat_by_the_lowest_three_branches_in_100_nm_grains": 28, "lattice_thermal_diffusivity_mm2_per_s": 2.3, "isochoric_heat_capacity_MJ_per_m3_K": 3.27, "heat_carriers": {"median_free_path_nm": 22, "median_speed_km_per_s": 3.8, "median_lifetime_ps": 5.2, "percent_of_heat_capacity_that_carries_half_the_heat": 1.1}, "frequency_below_which_heat_is_carried_cm-1": {"50%": 94, "90%": 287}, "percent_of_heat_by_frequency_cm-1": {"0 to 50": 23, "50 to 100": 28, "100 to 150": 18, "150 to 200": 11, "200 to 250": 6, "250 to 300": 4, "300 to 350": 2, "350 to 400": 3, "over 400": 4}, "percent_of_heat_by_branch": {"1": 17, "2": 14, "3": 8, "4": 8, "5": 19, "6": 2, "7 to 24": 33}, "modes_that_carry_the_most_heat": [{"branch": 1, "at": "q = (1/17, 0, 0)", "equivalent_wavevectors": 6, "frequency_cm-1": 16, "speed_km_per_s": 2.3, "lifetime_ps": 200, "percent_of_heat": 5.0}, {"branch": 5, "at": "q = (0, 0, 1/5)", "equivalent_wavevectors": 2, "frequency_cm-1": 53, "speed_km_per_s": 9.1, "lifetime_ps": 27, "percent_of_heat": 3.0}, {"branch": 3, "at": "q = (1/17, 0, 0)", "equivalent_wavevectors": 6, "frequency_cm-1": 44, "speed_km_per_s": 5.3, "lifetime_ps": 15, "percent_of_heat": 2.1}, {"branch": 4, "at": "q = (1/17, 0, 1/5)", "equivalent_wavevectors": 6, "frequency_cm-1": 60, "speed_km_per_s": 6.9, "lifetime_ps": 11, "percent_of_heat": 2.1}, {"branch": 2, "at": "q = (1/17, 1/17, 1/5)", "equivalent_wavevectors": 12, "frequency_cm-1": 50, "speed_km_per_s": 4.4, "lifetime_ps": 16, "percent_of_heat": 2.0}, {"branch": 3, "at": "q = (0, 1/17, 1/5)", "equivalent_wavevectors": 6, "frequency_cm-1": 60, "speed_km_per_s": 6.5, "lifetime_ps": 12, "percent_of_heat": 2.0}, {"branch": 5, "at": "q = (0, 1/17, 2/5)", "equivalent_wavevectors": 6, "frequency_cm-1": 108, "speed_km_per_s": 8.2, "lifetime_ps": 8.4, "percent_of_heat": 1.7}, {"branch": 1, "at": "q = (0, 0, 1/5)", "equivalent_wavevectors": 2, "frequency_cm-1": 13, "speed_km_per_s": 2.3, "lifetime_ps": 230, "percent_of_heat": 1.6}], "heat_capacity_weighted_anharmonic_linewidth_percent_of_frequency": 5.1, "that_linewidth_without_four_phonon_scattering_percent": 3.3, "cubic_forces_at_classical_thermal_displacements_percent_of_harmonic": 26, "four_phonon_percent_of_heat_carrying_phonons_scattering": 19, "tunnelling_percent_of_conductivity": 6}, "ground_state": {"method": "r²SCAN", "program": "dft", "energy_above_hull_meV_per_atom": 38, "magnetic_order": "none"}, "notes_on_the_results": {"notes": ["The conductivity would be 30% higher without four-phonon scattering, and unchanged in the relaxation-time approximation.", "Our own correction for the longest sound waves, which phono3py's mesh samples poorly, gives 9% of the conductivity.", "The grains' walls are taken to scatter every phonon. The conductivity in grains includes 0.45 W/(m K) of tunnelling, which was calculated again with the walls' scattering added to the modes' widths. The values by axis within one grain include tunnelling.", "Tunnelling isn't calculated again for the mean values without four-phonon scattering and with one isotope of each element, but is held at 0.45 W/(m K).", "By the fitted force constants, the lowest optical mode at Γ is 55 cm⁻¹, moving the atoms mostly perpendicular to c, with 35% of its kinetic energy on Ga, 34% on O (20% on O1 and 13% on O2) and 31% on Sc; and the lowest mode of the waves that double the cell, at A, is 31 cm⁻¹, moving the atoms mostly perpendicular to c, with 50% of its kinetic energy on Ga, 28% on Cu and 22% on O (22% on O2). Under 40 cm⁻¹ the fit can be off by tens of cm⁻¹, and can hide a weak instability. A mode can be low because its atoms are heavy, so these shares needn't show which atom is held most loosely.", "At 600 K its phonons are strongly damped. Heat then also shifts their frequencies, which is left out, and can change the value by a third or more.", "A separate calculation of its harmonic spectrum, by frozen waves, found no imaginary mode at its own wavevectors."]}, "run_times": {"this_property": ["Drawing of randomly displaced supercells: 1 s on 4 vCPUs (AMD EPYC).", "r²SCAN single point, 82 runs: from 12 s (24 atoms, 18 k-points) to 35 s (32 atoms, 24 k-points) on 4 vCPUs (AMD EPYC), summing to 31 min.", "r²SCAN single point, 30 runs: from 11 s (24 atoms, 50 k-points) to 24 s (40 atoms, 24 k-points) on 16 vCPUs (AMD EPYC), summing to 7.2 min.", "r²SCAN DFPT permittivity and Born charges with their ground state (8 atoms, 225 k-points, further k-points of its own for the field's response): 8 s on 16 vCPUs (AMD EPYC).", "phono3py and FourPhonon, phonon Boltzmann transport with three-phonon scattering and randomly sampled four-phonon processes, after a fit of force constants to given forces (8 atoms, 1,445 three-phonon q-points): 4.6 min on 16 vCPUs (Intel Xeon).", "Together these used 5.3 vCPU-hours."]}}